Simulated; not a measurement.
{"formula": "Rb2GaAlTe4", "space_group": "Fddd", "property": "orbital make-up of the electronic states", "method": {"name": "r²SCAN+rVV10, with Löwdin's projections of the states", "program": "our DFT code", "known_error": "In our tests on 61 crystals, our DFT code and VASP agreed within 0.05 eV on a centre and 1 point on a share nine times in ten, but another choice of orbitals often changes a share by 10 to 60% of itself, and typically moves a centre by 0.1 eV, or by 0.3 for an early metal's d and 0.7 for a metal's p."}, "notes": ["Our DFT code projects the states on free atoms' orbitals, made orthogonal by Löwdin's method, and our own script averages over energy, so counts and shares are approximate.", "A shell's centre is the mean energy of the middle 80% of its filled states, over all its element's atoms, and its marks are the means around their 10% and 90% points. Its count includes its share of the bonds, so a formally empty shell has one too.", "Energies are from the valence-band top, and states are counted down to −17 eV. A shell may have gaps between its marks, so its centre is a mean and needn't be a level. Weight in a distant band can pull a mark far out, and the centre too.", "The shares of the highest filled and the lowest empty state are means over any states that are degenerate with them. Those within 0.3 eV can differ, since a flatter band nearby can outweigh that state.", "The rest of the states lies in shells that aren't named, such as most elements' outer s, or in no orbital, as between the atoms. Most metals' empty p shells aren't projected on, so their neighbours' counts and shares take in part of that weight.", "These states are calculated without spin–orbit coupling, which would split Rb 4p and Te 5p.", "The remaining notes are on the crystal's structure and ground state.", "The gap in r²SCAN+rVV10 is typically 20 to 30% too narrow, by our tests."], "structure": {"origin_choice": 2, "cell": {"a": 6.521, "b": 14.533, "c": 25.703}, "sites": [["Rb", "16g", 0.125, 0.125, 0.4414], ["Ga", "8a", 0.125, 0.125, 0.125], ["Al", "8b", 0.125, 0.125, 0.625], ["Te", "32h", 0.1226, 0.2761, 0.9323]], "relaxed_in": "r²SCAN+rVV10", "starting_structure": "a calculated one from the Alexandria database"}, "values": {"filled_shells": {"Rb 4p": {"electrons_per_atom": 6.0, "centre_eV": -11.38, "lower_mark_eV": -11.5, "upper_mark_eV": -11.2}, "Ga 4s": {"electrons_per_atom": 1.1, "centre_eV": -6.74, "lower_mark_eV": -11.6, "upper_mark_eV": -5.2}, "Ga 4p": {"electrons_per_atom": 1.9, "centre_eV": null, "lower_mark_eV": null, "upper_mark_eV": -1.7}, "Al 3p": {"electrons_per_atom": 1.9, "centre_eV": null, "lower_mark_eV": null, "upper_mark_eV": -1.3}, "Te 5s": {"electrons_per_atom": 1.7, "centre_eV": -10.32, "lower_mark_eV": -11.6, "upper_mark_eV": -6.2}, "Te 5p": {"electrons_per_atom": 4.6, "centre_eV": -1.74, "lower_mark_eV": -4.3, "upper_mark_eV": -0.4}}, "shares_within_0.3_eV_of_the_valence_band_top_percent": {"Te 5p": 96, "Al 3p": 1, "Te 5s": 1, "the rest": 3}, "shares_within_0.3_eV_of_the_conduction_band_bottom_percent": {"Te 5p": 35, "Ga 4s": 33, "Al 3p": 5, "Ga 4p": 1, "Te 5s": 1, "the rest": 25}, "shares_of_the_highest_filled_state_percent": {"Te 5p": 98, "the rest": 1}, "shares_of_the_lowest_empty_state_percent": {"Te 5p": 28, "Ga 4s": 26, "Al 3p": 5, "Ga 4p": 2, "Te 5s": 1, "the rest": 36}}, "ground_state": {"method": "r²SCAN+rVV10", "program": "our DFT code", "energy_above_hull_meV_per_atom": 47, "magnetic_order": "none"}, "notes_on_the_results": {"notes": ["Part of Ga 4p lies far down, among the s bands, which pull its lower mark down to −10.7 eV, and can pull its centre too, which comes out at −4.66 eV, so neither is given as a value.", "Part of Al 3p lies far down, among the s bands, which pull its lower mark down to −10.8 eV, and can pull its centre too, which comes out at −4.79 eV, so neither is given as a value.", "The highest energy at which Rb 4p holds most of the states is −11.11 eV, with no empty range between that and the next filled states."]}, "run_times": {"this_property": ["Our DFT code, r²SCAN+rVV10 single point with density of states (16 atoms, 5×5×5 k-mesh, 10×10×10 k-mesh for the density of states): 2.0 min on 16 vCPUs (Intel Xeon)."]}}